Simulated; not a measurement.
{"formula": "Nb2RhAl3", "space_group": "P6_3/mmc", "property": "surface energy and work function", "of": {"face": "(0 0 0 1)", "terminations": ["Nb, with Rh at 0.57 Å beneath it as cut", "3 Al, with Nb at 1.40 Å beneath it as cut"]}, "method": {"name": "r²SCAN on a slab", "program": "dft", "known_error": "In our r²SCAN tests, work functions were 0.2 eV too low on average and up to 0.7 (37 faces of 16 crystals), and five elements' mean surface energies within 21% of measurement; compounds' are untested."}, "notes": ["The surface stress is rough: in our test on one face of a metal, it went from 0.8 to 1.9 N/m with the mesh and the thickness.", "The cut breaks 38.4 Nb–Al (2.94 to 2.95 Å), 12.8 Rh–Al (2.49 Å) and 4.3 Nb–Nb (2.80 Å) bonds per nm², for the two new faces together.", "The slab's two sides differ, so its energy and stress are their means, and any pair of numbers is in the order of the terminations.", "The slab is bare and stoichiometric. A learned potential (PET-OMat) chose its cut and starting positions, from which r²SCAN relaxed it, with its middle held. A reconstruction may have been missed, and no other thickness was tried."], "structure": {"cell": {"a": 5.203, "c": 7.885}, "sites": [["Nb", "4f", "1/3", "2/3", 0.0724], ["Rh", "2a", 0, 0, 0], ["Al", "6h", 0.8307, 0.6614, 0.25]], "relaxed_in": "r²SCAN", "starting_structure": "a calculated one from the Open Quantum Materials Database", "slab": {"atoms": 24, "thickness_A": 15.8, "surface_cell": {"a": 5.2, "b": 5.2, "gamma": 120.0}}}, "values": {"mean_surface_energy_J_per_m2": 2.5, "work_function_eV": [3.87, 4.4], "mean_tensile_surface_stress_averaged_over_directions_N_per_m": 2.6, "outer_atoms_move_out_from_slab_middle_A": [{"Nb": -0.23}, {"Al": -0.09}]}, "ground_state": {"method": "r²SCAN", "program": "dft", "energy_above_hull_meV_per_atom": 0, "magnetic_order": "none"}, "notes_on_the_results": {"notes": ["Another cut of this face gives 2.5 J/m²."]}, "run_times": {"this_property": ["The learned potential PET-OMat, first guess at the structure, which DFT may not use (12 atoms): 11 s on 4 vCPUs (AMD EPYC).", "The learned potential PET-OMat, screening and relaxations of candidate slabs, 3 runs (at most 112 atoms): from 61 s (1 face) to 4.2 min (12 faces) on 16 vCPUs (AMD EPYC), summing to 6.4 min.", "r²SCAN relaxation in a fixed cell, 6 runs (cell with vacuum): from 12 s (24 atoms, 49 k-points, 6 steps) to 1.9 min (36 atoms, 28 k-points, 7 steps) on 16 vCPUs, summing to 6.6 min.", "r²SCAN single point, 9 runs: from 12 s (24 atoms, 121 k-points, cell with vacuum) to 4.5 min (72 atoms, 36 k-points, cell with vacuum) on 16 vCPUs, summing to 11 min.", "r²SCAN single point, 2 runs (12 atoms): 28 s (1,089 k-points) and 2.7 min (1,122 k-points) on 4 vCPUs (Intel Xeon).", "Together these used 6.5 vCPU-hours.", "These runs were for 6 cuts of its faces together."]}}